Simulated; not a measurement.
{"formula": "K3CeU2O9", "space_group": "P3m1", "property": "band gap", "method": {"name": "HSE06, without phonons or spin–orbit coupling", "program": "dft", "known_error": "We have no test on such magnets, and in our tests on four magnetic dioxides of actinides HSE06 missed the measured gap by 0.3 eV on average."}, "notes": ["The least direct gap is taken within one spin.", "Spin–orbit coupling, which is left out, splits a partly filled f shell, and may change this gap markedly.", "The remaining notes are on the crystal's structure and ground state.", "The ground state's moments on uranium are the spins alone, without the orbital moments that spin–orbit coupling brings. The real moments on uranium, and their order, may be quite different, or they may vanish.", "r²SCAN+U can choose the wrong magnetic order, or give one to a crystal that really has none.", "With a U, an order of the f orbitals can distort a crystal far more than it really does."], "caution": "The crystal's structure or ground state is in some doubt; see the notes after the results.", "structure": {"cell": {"a": 6.112, "c": 7.488}, "sites": [["K", "1a", 0, 0, 0], ["K", "1b", "1/3", "2/3", 0.3345], ["K", "1c", "2/3", "1/3", 0.6614], ["Ce", "1a", 0, 0, 0.4964], ["U", "1b", "1/3", "2/3", 0.8337], ["U", "1c", "2/3", "1/3", 0.1655], ["O", "3d", 0.174, 0.826, 0.6759], ["O", "3d", 0.4965, 0.5035, 0.9956], ["O", "3d", 0.8293, 0.1707, 0.3271]], "relaxed_in": "r²SCAN+U (U = 1 eV on Ce and 1 eV on uranium)", "starting_structure": "a calculated one from the Alexandria database"}, "values": {"band_gap_eV": 2.83, "gap_type": "between opposite spins", "valence_top_at": "K", "conduction_bottom_at": "A", "least_direct_gap_eV": 2.85, "least_direct_gap_at": "A", "band_gap_with_spin_orbit_eV": null, "sizes_of_the_largest_moments_within_atomic_spheres_μB": {"U": 0.87}}, "ground_state": {"method": "r²SCAN+U", "program": "dft", "energy_above_hull_meV_per_atom": 31, "band_gap_eV": 1.36, "band_gap_with_spin_orbit_eV": 1.08, "magnetic_order": "ferromagnetic", "kind_of_order_is_decided_in_this_method": false}, "notes_on_the_results": {"notes": ["The valence top is in the majority spin, and the conduction bottom in the other.", "HSE06 with spin–orbit coupling isn't set up here for magnets. The change that the coupling makes in r²SCAN+U would leave a gap of 2.55 eV, but what it does to this partly filled shell there needn't hold in HSE06.", "The remaining notes are on the crystal's structure and ground state.", "The crystal's structure is within 0.1 Å of space group P-3m1.", "The crystal's relaxation began in space group P-3m1 with 15 atoms in the primitive cell, and didn't keep that symmetry.", "The magnetic order is undecided, since the lowest states are too close to rank with confidence."]}, "run_times": {"this_property": ["HSE06 single point with band energies, 2 runs (15 atoms, 36 k-points, bands at 3 k-points, spin-polarised): 2.9 to 3.4 min each on 16 vCPUs (Intel Xeon).", "PBEsol+U single point, 2 runs (15 atoms, 18 k-points, spin-polarised): 14 s each on 4 vCPUs (Intel Xeon).", "PBEsol+U search for the lowest filling of the orbitals (15 atoms, 18 k-points, spin-polarised, light settings): 77 s on 4 vCPUs (Intel Xeon).", "Together these used 1.8 vCPU-hours."]}}